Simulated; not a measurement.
{"formula": "Bi2(SO4)3", "space_group": "R-3", "property": "lattice thermal conductivity", "of": {"temperature_K": 300}, "method": {"name": "harmonic phonons by finite displacements in r²SCAN", "program": "Our DFT code for the forces and phonopy 4.13 for the interpolation, with our own scripts for the force constants and sums", "known_error": "In our tests of r²SCAN, 11 of 136 crystals with a measured structure had an imaginary mode, and in 7 crystals whose lowest mode was at 20i to 73i cm⁻¹, VASP's lay within 9 cm⁻¹ of it."}, "notes": ["Wavevectors q are in the reciprocal axes of the conventional cell.", "The vibrations are calculated without spin–orbit coupling, which can shift them with such heavy atoms.", "The remaining notes are on the crystal's structure and ground state.", "With spin–orbit coupling a gap in r²SCAN is usually too narrow, so it needn't be nearer the real one than the gap without."], "values": {"conductivity_W_per_m_K": null}, "structure": {"cell": {"a": 9.114, "c": 24.011}, "sites": [["Bi", "6c", 0, 0, 0.1417], ["Bi", "6c", 0, 0, 0.3501], ["S", "18f", 0.0068, 0.2849, 0.7489], ["O", "18f", 0.006, 0.787, 0.1949], ["O", "18f", 0.0263, 0.2213, 0.0848], ["O", "18f", 0.0662, 0.4971, 0.0619], ["O", "18f", 0.091, 0.2215, 0.7105]], "relaxed_in": "r²SCAN", "starting_structure": "a calculated one from the Alexandria database"}, "ground_state": {"method": "r²SCAN", "program": "our DFT code", "energy_above_hull_meV_per_atom": 25, "magnetic_order": "none"}, "notes_on_the_results": {"notes": ["No conductivity was calculated, since the Boltzmann equation needs every phonon to be real.", "There are imaginary modes at 1 of the 4 wavevectors that were calculated. The lowest calculated mode is 15i cm⁻¹ at q = (0, 0, 3/2). It has 54% of its kinetic energy on O, 33% on Bi and 13% on S. O moves furthest. So the crystal would probably distort at 0 K, unless zero-point motion prevents it. Heat can make such a structure stable, which harmonic phonons can't show.", "The remaining notes are on the crystal's structure and ground state.", "The crystal lies 25 meV per atom above another structure of this formula, one from the Materials Project in space group C2/c.", "Without spin–orbit coupling, a wide gap in r²SCAN of an oxide of Bi is typically within about 10% of the measured edge of absorption."]}, "run_times": {"this_property": ["Our DFT code, r²SCAN single point (34 atoms, 32 k-points): 33 s on 4 vCPUs (AMD EPYC).", "Our DFT code, r²SCAN single point, 153 runs: from 20 s (34 atoms, 32 k-points) to 2.5 min (68 atoms, 16 k-points) on 16 vCPUs, summing to 2.0 h.", "Our DFT code, r²SCAN DFPT permittivity and Born charges with their ground state (34 atoms, 16 k-points, further k-points of its own for the field's response): 46 s on 16 vCPUs (AMD EPYC).", "phonopy, phonon spectrum and thermal properties from given force constants (34 atoms): 15 s on 4 vCPUs (AMD EPYC).", "phonopy, phonon density of states from given force constants (34 atoms): 8 s on 4 vCPUs (AMD EPYC).", "Together these used 32 vCPU-hours."]}}